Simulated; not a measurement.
{"formula": "Ca4Ag2ZnGa", "space_group": "R-3m", "property": "electric field gradients and quadrupole couplings", "method": {"name": "r²SCAN", "program": "dft", "known_error": "In our tests on 74 crystals, 83 quadrupole couplings of various elements lay typically 10% from the measured ones, and within 25% four times in five, though small ones can be far off."}, "notes": ["The gradients are for atoms at rest. Vzz is the tensor's principal value of largest size. A coupling is the size of eQVzz/h, for the isotope's tabulated quadrupole moment Q (Stone, IAEA, INDC(NDS)-0833, 2021). A site's number counts its element's sites in the structure's order."], "caution": "Some of these results are doubtful; see the notes after them.", "structure": {"cell": {"a": 5.183, "c": 25.484}, "sites": [["Ca", "6c", 0, 0, 0.126], ["Ca", "6c", 0, 0, 0.3761], ["Ag", "6c", 0, 0, 0.2505], ["Zn", "3a", 0, 0, 0], ["Ga", "3b", 0, 0, 0.5]], "relaxed_in": "r²SCAN", "starting_structure": "a calculated one from the Alexandria database"}, "values": {"sites": {"Ca1": {"Vzz_1e21_V_per_m2": 0.71, "asymmetry": 0.0, "isotope": "43Ca", "quadrupole_coupling_size_MHz": 0.705, "highest_NQR_line_MHz": 0.151}, "Ca2": {"Vzz_1e21_V_per_m2": -0.86, "asymmetry": 0.0, "isotope": "43Ca", "quadrupole_coupling_size_MHz": 0.852, "highest_NQR_line_MHz": 0.183}, "Ag": {"Vzz_1e21_V_per_m2": -0.45, "asymmetry": 0.0}, "Zn": {"Vzz_1e21_V_per_m2": -0.88, "asymmetry": 0.0, "isotope": "67Zn", "quadrupole_coupling_size_MHz": 2.61, "highest_NQR_line_MHz": 0.782}, "Ga": {"Vzz_1e21_V_per_m2": 0.72, "asymmetry": 0.0, "Vzz_axis": "along c (towards a neighbouring Ca)", "isotope": "69Ga", "quadrupole_coupling_size_MHz": 2.99, "highest_NQR_line_MHz": 1.49}}}, "ground_state": {"method": "r²SCAN", "program": "dft", "energy_above_hull_meV_per_atom": 42, "magnetic_order": "none"}, "notes_on_the_results": {"notes": ["By Löwdin's projections, Ga's p orbital along the axis of Vzz holds 0.96 electrons, and the two across it 0.96 each on average. These counts move charge from anions to cations, so they compare only between sites with like neighbours, and to about 0.03 electron. In our tests an imbalance of under 0.2 electron followed the gradient poorly.", "At Ca1, Ca2, Ag and Zn, a coarser mesh of k-points may change the gradient by up to a quarter, or by 0.04 × 10²¹ V/m² where it is small."]}, "run_times": {"this_property": ["r²SCAN single point with electric field gradients (8 atoms, 2,048 k-points): 16 s on 16 vCPUs (AMD EPYC).", "r²SCAN single point with electric field gradients (8 atoms, 864 k-points): 22 s on 4 vCPUs (AMD EPYC).", "r²SCAN single point (8 atoms, 500 k-points): 24 s on 4 vCPUs (AMD EPYC).", "Together these used 7.3 vCPU-minutes."]}}